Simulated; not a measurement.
{"formula": "Rb3Ir2H9", "space_group": "P6_3/mmc", "property": "band gap under pressure", "method": {"name": "r²SCAN, from cells of slightly less and more volume with the shape and atoms relaxed, at 0 K", "program": "dft", "known_error": "In our tests of r²SCAN on nine mostly stiff crystals without moments, the gap's dE/d ln V was on average 1.0 eV from the measured one and its dE/dP 7 meV per GPa, though a soft crystal's error per GPa can be many times that."}, "notes": ["The slopes leave out spin–orbit coupling, which can change them.", "The remaining notes are on the crystal's structure and ground state.", "The gap in r²SCAN is typically 20 to 30% too narrow, by our tests."], "caution": "Some of these results are doubtful; see the notes after them.", "values": {"gap_slope_with_pressure_meV_per_GPa": 15.2, "gap_slope_with_log_volume_eV": -0.29, "least_direct_gap_slope_with_log_volume_eV": -0.55, "hydrostatic_bulk_modulus_GPa": 19.2}, "structure": {"cell": {"a": 5.959, "c": 14.922}, "sites": [["Rb", "2b", 0, 0, 0.25], ["Rb", "4f", "1/3", "2/3", 0.0859], ["Ir", "4f", "1/3", "2/3", 0.6656], ["H", "6h", 0.5347, 0.0694, 0.25], ["H", "12k", 0.2152, 0.4304, 0.5952]], "relaxed_in": "r²SCAN", "starting_structure": "a calculated one from the Alexandria database"}, "ground_state": {"method": "r²SCAN", "program": "dft", "energy_above_hull_meV_per_atom": 0, "band_gap_eV": 2.57, "band_gap_with_spin_orbit_eV": 2.51, "magnetic_order": "none"}, "notes_on_the_results": {"notes": ["With 2% less and more volume (steps of 0.02 in ln V), and the shape and atoms relaxed, the pressure changes by +0.41 and −0.36 GPa, which is a bulk modulus of 19.2 GPa. Each 1% of volume changes a by 0.34% and c by 0.32%.", "The r²SCAN gap changes by +6 meV when squeezed and by −6 meV when stretched, so dE/d ln V is −0.29 eV and dE/dP is 15.2 meV per GPa.", "The least direct gap changes by +11 meV when squeezed and by −11 meV when stretched, so its dE/d ln V is −0.55 eV and its dE/dP is 28.9 meV per GPa.", "A slope of under 1 eV in the volume is within the method's error, so even its sign is unsure."]}, "run_times": {"this_property": ["r²SCAN relaxation in a fixed cell, 5 runs (28 atoms, 147 k-points): from 5 s (2 steps) to 23 s (5 steps) on 16 vCPUs, summing to 61 s.", "r²SCAN single point with band energies, 3 runs (28 atoms, 32 k-points, bands at 21 k-points): 8 to 16 s each on 16 vCPUs (Intel Xeon), summing to 34 s.", "Together these used 25 vCPU-minutes."]}}